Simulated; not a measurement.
{"formula": "Ti2PSe", "space_group": "R3m", "property": "orbital make-up of the electronic states", "method": {"name": "r²SCAN, with Löwdin's projections of the states", "program": "our DFT code", "known_error": "In our tests on 61 crystals, our DFT code and VASP agreed within 0.05 eV on a centre and 1 point on a share nine times in ten, but another choice of orbitals often changes a share by 10 to 60% of itself, and typically moves a centre by 0.1 eV, or by 0.3 for an early metal's d and 0.7 for a metal's p."}, "notes": ["Our DFT code projects the states on free atoms' orbitals, made orthogonal by Löwdin's method, and our own script averages over energy, so counts and shares are approximate.", "A shell's centre is the mean energy of the middle 80% of its filled states, over all its element's atoms, and its marks are the means around their 10% and 90% points. Its count includes its share of the bonds, so a formally empty shell has one too.", "Energies are from the Fermi level, and states are counted down to −17 eV. A shell may have gaps between its marks, so its centre is a mean and needn't be a level. Weight in a distant band can pull a mark far out, and the centre too.", "Densities of states are of both spins, and are converged to about 5%, except beside narrow peaks and in dips. Those at the Fermi level are averaged over about 0.1 eV, so beside a steep edge they take in its tail.", "The rest of the states lies in shells that aren't named, such as most elements' outer s, or in no orbital, as between the atoms. Most metals' empty p shells aren't projected on, so their neighbours' counts and shares take in part of that weight.", "These states are calculated without spin–orbit coupling, which would split Se 4p."], "values": {"filled_shells": {"Ti 3d": {"electrons_per_atom": 3.0, "centre_eV": -2.77, "lower_mark_eV": -7.0, "upper_mark_eV": -0.3}, "P 3p": {"electrons_per_atom": 3.8, "centre_eV": -4.48, "lower_mark_eV": -6.4, "upper_mark_eV": -3.0}, "Se 4p": {"electrons_per_atom": 4.6, "centre_eV": -4.9, "lower_mark_eV": -6.7, "upper_mark_eV": -3.0}}, "states_at_the_fermi_level_per_eV_per_atom": 0.65, "mean_states_per_eV_per_atom_in_ranges_from_the_fermi_level": {"−1.5 to 0 eV": 0.43, "−0.3 to 0 eV": 0.6, "0 to 0.3 eV": 0.87, "0 to 1.5 eV": 1.3}, "shares_at_the_fermi_level_percent": {"Ti 3d": 89, "Se 4p": 3, "P 3p": 2, "the rest": 5}, "states_at_the_fermi_level_per_eV_per_atom_of_its_element": {"Ti 3d": 1.16, "P 3p": 0.061, "Se 4p": 0.091}}, "structure": {"cell": {"a": 3.526, "c": 18.445}, "sites": [["Ti", "3a", 0, 0, 0], ["Ti", "3a", 0, 0, 0.19], ["P", "3a", 0, 0, 0.5952], ["Se", "3a", 0, 0, 0.4259]], "relaxed_in": "r²SCAN", "starting_structure": "a calculated one from the Alexandria database"}, "ground_state": {"method": "r²SCAN", "program": "our DFT code", "energy_above_hull_meV_per_atom": 79, "magnetic_order": "none"}, "notes_on_the_results": {"notes": ["Within 1.5 eV of the Fermi level the density of states, per eV and atom and averaged over about 0.1 eV, is highest (1.85) at +1.45 eV. Within 1.5 eV of the Fermi level it is lowest (0.18) at −0.55 eV."]}, "run_times": {"this_property": ["Our DFT code, r²SCAN single point with density of states (4 atoms, 12×12×12 k-mesh, 22×22×22 k-mesh for the density of states): 19 s on 16 vCPUs (AMD EPYC)."]}}